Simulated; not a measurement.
{"formula": "Cd2Nb2O7", "space_group": "Fd-3m", "property": "band gap under pressure", "method": {"name": "r²SCAN, from cells of slightly less and more volume with the shape and atoms relaxed, at 0 K", "program": "dft", "known_error": "In our tests of r²SCAN on nine mostly stiff crystals without moments, the gap's dE/d ln V was on average 1.0 eV from the measured one and its dE/dP 7 meV per GPa, though a soft crystal's error per GPa can be many times that."}, "notes": ["The remaining notes are on the crystal's structure and ground state.", "The gap in r²SCAN is typically 20 to 30% too narrow, by our tests."], "caution": "Some of these results are doubtful; see the notes after them.", "structure": {"origin_choice": 2, "cell": {"a": 10.389}, "sites": [["Cd", "16c", 0, 0, 0], ["Nb", "16d", 0.5, 0.5, 0.5], ["O", "8a", 0.125, 0.125, 0.125], ["O", "48f", 0.4317, 0.125, 0.125]], "relaxed_in": "r²SCAN", "starting_structure": "a measured one from the Crystallography Open Database"}, "values": {"gap_slope_with_pressure_meV_per_GPa": null, "gap_slope_with_log_volume_eV": null, "least_direct_gap_slope_with_log_volume_eV": null, "hydrostatic_bulk_modulus_GPa": 166}, "ground_state": {"method": "r²SCAN", "program": "dft", "energy_above_hull_meV_per_atom": 13, "band_gap_eV": 2.57, "magnetic_order": "none"}, "notes_on_the_results": {"notes": ["With 2% less and more volume (steps of 0.02 in ln V), and the shape and atoms relaxed, the pressure changes by +3.44 and −3.18 GPa, which is a bulk modulus of 166 GPa.", "The r²SCAN gap changes by +21 meV when squeezed and by −36 meV when stretched. Those make no single slope. The squeezed side alone gives a dE/d ln V of −1.07 eV and the stretched side −1.82, and neither counts as a result.", "The least direct gap changes by +6 meV when squeezed and by −46 meV when stretched. Those make no single slope. The squeezed side alone gives a dE/d ln V of −0.28 eV and the stretched side −2.30, and neither counts as a result."]}, "run_times": {"this_property": ["r²SCAN relaxation in a fixed cell, 3 runs (22 atoms, 5×5×5 k-mesh): from 4 s (1 step) to 8 s (3 steps) on 16 vCPUs (AMD EPYC), summing to 19 s.", "r²SCAN single point with band energies, 3 runs (22 atoms, bands at 9 k-points): from 9 s to 11 s (both of those: 3×3×3 k-mesh) on 4 vCPUs (AMD EPYC), summing to 30 s.", "Together these used 7.1 vCPU-minutes."]}}